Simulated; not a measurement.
{"formula": "ZrCoSi", "space_group": "Pnma", "property": "surface energy and work function", "of": {"face": "(1 0 0)", "termination": "half a plane of Zr, with Co at 0.97 Å beneath it as cut"}, "method": {"name": "r²SCAN on a slab", "program": "dft", "known_error": "In our r²SCAN tests on four faces of Fe and Ni, work functions were 0.25 to 1.0 eV too low, and Fe's mean surface energy matched measurement; other magnets' are untested."}, "notes": ["The slab was started in the crystal's magnetic order, and no other was tried at the face.", "The surface stress is rough: in our test on one face of a metal, it went from 0.8 to 1.9 N/m with the mesh and the thickness.", "The moments are sizes, for each element's outermost atoms, however deep those lie. Each is within a sphere whose radius is about 0.4 of its atom's shortest bond, so a change in that bond at the face changes the value by that alone.", "The cut leaves half of one plane on each side, and a face that ends in a whole plane can have very different values.", "The cut breaks 21.8 Zr–Co (2.78 to 3.12 Å), 21.8 Zr–Si (2.77 to 2.80 Å), 14.5 Zr–Zr (3.31 to 3.38 Å) and 7.3 Co–Si (2.36 Å) bonds per nm², for the two new faces together.", "The slab is bare and stoichiometric. A learned potential (PET-OMat) chose its cut and starting positions, from which r²SCAN relaxed it. A reconstruction may have been missed, and no other thickness was tried.", "The remaining notes are on the crystal's structure and ground state.", "r²SCAN can give a metal moments that are too large, or that the real one lacks, and can choose the wrong order."], "caution": "Some of these results are doubtful; see the notes after them.", "structure": {"cell": {"a": 6.448, "b": 3.896, "c": 7.056}, "sites": [["Zr", "4c", 0.0013, 0.25, 0.1955], ["Co", "4c", 0.1495, 0.25, 0.5657], ["Si", "4c", 0.2855, 0.25, 0.8948]], "relaxed_in": "r²SCAN", "starting_structure": "a calculated one from the Materials Project", "slab": {"atoms": 24, "thickness_A": 12.9, "surface_cell": {"a": 3.9, "b": 7.06, "gamma": 90.0}}}, "values": {"surface_energy_J_per_m2": 2.41, "work_function_eV": 2.69, "tensile_surface_stress_averaged_over_directions_N_per_m": 2.0, "outer_atoms_move_out_from_slab_middle_A": {"Zr": -0.25}, "moment_within_spheres_of_topmost_atoms_μB": {"Co": 0.21}, "their_moment_within_spheres_in_the_crystal_μB": {"Co": 0.84}}, "ground_state": {"method": "r²SCAN", "program": "dft", "energy_above_hull_meV_per_atom": 0, "magnetic_order": "ferromagnetic", "kind_of_order_is_decided_in_this_method": false}, "notes_on_the_results": {"notes": ["Those differ slightly, which adds to the error of any difference between the runs, and can by itself fail a check.", "Another cut of this face gives 2.42 J/m², as the mean of its two sides.", "The remaining notes are on the crystal's structure and ground state.", "The magnetic order is undecided, since the lowest states are too close to rank with confidence."]}, "run_times": {"this_property": ["The learned potential PET-OMat, first guess at the structure, which DFT may not use (12 atoms): 11 s on 4 vCPUs (AMD EPYC).", "The learned potential PET-OMat, screening and relaxations of candidate slabs, 3 runs (at most 96 atoms): from 60 s (1 face) to 3.5 min (14 faces) on 16 vCPUs (AMD EPYC), summing to 5.6 min.", "r²SCAN relaxation in a fixed cell, 3 runs (spin-polarised, cell with vacuum): from 92 s (24 atoms, 60 k-points, 5 steps) to 2.4 min (36 atoms, 40 k-points, 5 steps) on 16 vCPUs (AMD EPYC), summing to 5.7 min.", "r²SCAN single point, 7 runs (spin-polarised): from 37 s (12 atoms, 1,232 k-points) to 2.8 min (36 atoms, 84 k-points, cell with vacuum) on 16 vCPUs (AMD EPYC), summing to 10 min.", "r²SCAN relaxation in a fixed cell (24 atoms, 60 k-points, spin-polarised, cell with vacuum, 8 steps): 20 min on 16 vCPUs (AMD EPYC).", "Together these used 11 vCPU-hours.", "These runs were for 4 cuts of its faces together."]}}